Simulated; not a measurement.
{"formula": "YbAtF", "space_group": "P4/nmm", "property": "spin–orbit splittings at the band edges", "method": {"name": "r²SCAN with spin–orbit coupling", "program": "dft", "known_error": "In our tests on 11 semiconductors with no atom heavier than tellurium, r²SCAN's split-off energies were typically 5% under the measured ones (in Carrier and Wei, arXiv:cond-mat/0403409), while its gaps are usually too narrow, and its spin splittings have had only one test against measurement (Sakano et al., arXiv:1205.3005)."}, "notes": ["The bands, and so the gap, were made self-consistent with spin–orbit coupling, with no atom moved.", "The crystal has an inversion, which with time reversal keeps every level twofold, so no band's spins are split.", "Coordinates of k are in the reciprocal axes of the conventional cell.", "The remaining notes are on the crystal's structure and ground state.", "Nearly all the compounds of At from which the hull is built are copies of like elements' compounds, so a missing competing phase is likelier than usual.", "r²SCAN puts ytterbium's filled 4f states too high, so the real gap may be much wider than r²SCAN's.", "With spin–orbit coupling a gap in r²SCAN+rVV10 is usually too narrow, so it needn't be nearer the real one than the gap without."], "caution": "The crystal's structure or ground state is in some doubt; see the notes after the results.", "values": {"r²SCAN_gap_without_the_coupling_eV": 0.56, "r²SCAN_gap_with_the_coupling_eV": 0.08, "valence_top_at": "near k = (0.35, 0.35, 0)", "conduction_bottom_at": "Γ", "valence_spin_splitting_meV": 0, "valence_spin_splitting_coefficient_α_eV_Å": 0, "conduction_spin_splitting_meV": 0, "conduction_spin_splitting_coefficient_α_eV_Å": 0}, "structure": {"origin_choice": 2, "cell": {"a": 4.045, "c": 9.276}, "sites": [["Yb", "2c", 0.25, 0.25, 0.1385], ["At", "2c", 0.25, 0.25, 0.6772], ["F", "2a", 0.75, 0.25, 0]], "relaxed_in": "r²SCAN+rVV10", "starting_structure": "a guess, made by putting other elements into another crystal's structure, with its cell estimated from like compounds, by learned potentials and a fit to DFT's volumes"}, "ground_state": {"method": "r²SCAN+rVV10", "program": "dft", "energy_above_hull_meV_per_atom": 0, "magnetic_order": "none"}, "notes_on_the_results": {"notes": ["Without the coupling, neither edge is a threefold level that lies clear of the other bands, so no split-off energy is given.", "The remaining notes are on the crystal's structure and ground state.", "One compound that might be among its lowest competing phases, Yb₆At₁₃ (structure by analogy, space group P-1, with 38 atoms in its primitive cell), went uncalculated, so the energy above the hull may be too low.", "r²SCAN binds trivalent Yb too weakly, by about 0.6 eV for each Yb atom beyond its usual error, and divalent YbCl₂ by 0.4, in our tests against measurement. Spin–orbit coupling, left out unless a result names it, is strong in At. In our r²SCAN tests it raised four astatides' formation energies by 0.2 eV per At atom, lowered KAtF₄'s by as much, and narrowed the astatides' gaps by up to 0.9 eV.", "Spin–orbit coupling takes the ground state's density of states at the Fermi level from 0.00 to 1.47 per eV per atom."]}, "run_times": {"this_property": ["r²SCAN single point, 2 runs (6 atoms): 5 s (64 k-points) and 21 s (256 k-points) on 4 vCPUs.", "r²SCAN single point with band energies, 2 runs (6 atoms, 144 k-points): 11 s (bands at 102 k-points) and 19 s (bands at 16 k-points) on 4 vCPUs.", "r²SCAN+SOC single point with band energies (6 atoms, 100 k-points, with a search for the band edges over many further k-points): 2.0 min on 16 vCPUs (Intel Xeon).", "Together these used 37 vCPU-minutes."]}}